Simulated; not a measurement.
{"formula": "La2Rh6B", "space_group": "Fm-3m", "property": "surface energy and work function", "of": {"face": "(1 1 0)", "termination": "half a plane of Rh, with La2Rh2B at 1.51 Å beneath it as cut"}, "method": {"name": "r²SCAN on a slab", "program": "dft", "known_error": "In our r²SCAN tests, work functions were 0.2 eV too low on average and up to 0.7 (37 faces of 16 crystals), and five elements' mean surface energies within 21% of measurement; compounds' are untested."}, "notes": ["The surface stress is rough: in our test on one face of a metal, it went from 0.8 to 1.9 N/m with the mesh and the thickness.", "The cut leaves half of one plane on each side, and a face that ends in a whole plane can have very different values.", "The cut breaks 24.3 La–Rh (2.95 Å) and 24.3 Rh–Rh (2.88 Å) bonds per nm², for the two new faces together.", "The slab is bare and stoichiometric. A learned potential (PET-OMat) chose its cut and starting positions, from which r²SCAN relaxed it. A reconstruction may have been missed, and no other thickness was tried."], "values": {"surface_energy_J_per_m2": 1.71, "work_function_eV": 3.64, "tensile_surface_stress_averaged_over_directions_N_per_m": 1.7, "outer_atoms_move_out_from_slab_middle_A": {"Rh": -0.33}}, "structure": {"cell": {"a": 8.351}, "sites": [["La", "8c", 0.25, 0.25, 0.25], ["Rh", "24e", 0.2559, 0, 0], ["B", "4a", 0, 0, 0]], "relaxed_in": "r²SCAN", "starting_structure": "a calculated one from the Alexandria database", "slab": {"atoms": 36, "thickness_A": 11.8, "surface_cell": {"a": 5.91, "b": 8.35, "gamma": 90.0}}}, "ground_state": {"method": "r²SCAN", "program": "dft", "energy_above_hull_meV_per_atom": 34, "magnetic_order": "none"}, "notes_on_the_results": {"notes": ["Another cut of this face gives 1.81 J/m², as the mean of its two sides.", "Another cut of this face gives 1.63 J/m²."]}, "run_times": {"this_property": ["The learned potential PET-OMat, first guess at the structure, which DFT may not use (9 atoms): 10 s on 4 vCPUs (AMD EPYC).", "The learned potential PET-OMat, screening and relaxations of candidate slabs, 3 runs (at most 112 atoms): from 21 s (1 face) to 92 s (7 faces) on 16 vCPUs, summing to 2.3 min.", "r²SCAN relaxation in a fixed cell (27 atoms, 49 k-points, cell with vacuum, 4 steps): 51 s on 4 vCPUs (Intel Xeon 6975P-C).", "r²SCAN relaxation in a fixed cell, 5 runs (cell with vacuum): from 33 s (27 atoms, 49 k-points, 5 steps) to 83 s (36 atoms, 35 k-points, 5 steps) on 16 vCPUs (Intel Xeon), summing to 4.3 min.", "r²SCAN single point, 4 runs: from 39 s (27 atoms, 100 k-points, cell with vacuum) to 3.0 min (9 atoms, 1,540 k-points) on 4 vCPUs, summing to 6.0 min.", "r²SCAN single point, 5 runs (cell with vacuum): from 54 s (36 atoms, 70 k-points) to 99 s (27 atoms, 100 k-points) on 16 vCPUs (Intel Xeon), summing to 6.3 min.", "Together these used 3.9 vCPU-hours.", "These runs were for 6 cuts of its faces together."]}}